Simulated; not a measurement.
{"formula": "BaMg2As2", "space_group": "P-3m1", "property": "point defect", "of": {"defect": "Dy on Ba's site"}, "method": {"name": "r²SCAN+rVV10 supercell at one k-point, searched from several starting structures in PBEsol, corrected for its size, and set against HSE06's band edges, with the 4f electrons of Dy held in the core, as many as Dy³⁺ has", "program": "VASP 6.6.1, with our DFT code for the band edges and the permittivity, and pydefect 0.10.1 for the correction", "known_error": "This sort of defect wasn't checked systematically, but donors' levels deeper than 0.1 eV were 0.4 eV from measured ones on average, and anion vacancies' 0.6 eV; any level at which the 4f shell of Dy gains or loses an electron is missing, and so is any charge that needs one; formation energies were 0.5 eV off for Schottky and Frenkel pairs, nearly all in halides, and a like calculation of neutral oxygen vacancies was 0.8 eV off."}, "notes": ["Charges from +1 to −1 were calculated, in a supercell of 50 atoms whose images lie 10.9 Å apart. There, at one mean-value k-point, away from Γ, VASP relaxed ten defect structures with PBEsol, and then, with r²SCAN+rVV10, the best at each charge that the defect held. A relaxation stops, often at its first step in the second functional, once it is predicted to gain under 4 meV more in the first or 8 meV in the second, and that gain is counted. One that runs out of steps may have up to 50 meV left. The size correction (after Kumagai and Oba) uses a static permittivity of 13.5 to 15.6 by axis.", "Only the nearest neighbours are listed, so longer bonds may be left out.", "The remaining notes are on the crystal's structure and ground state.", "The gap in r²SCAN+rVV10 is typically 20 to 30% too narrow, by our tests."], "caution": "Some of these results are doubtful; see the notes after them.", "values": {"host_band_gap_eV": 1.67, "stable_charges": [1, 0], "transition_levels": [{"charges": "+1/0", "above_valence_band_eV": 1.64, "below_conduction_band_eV": 0.03, "kind": "shallow donor"}], "formation_energy_with_fermi_level_at_valence_band_top_eV": {"+1": -0.45, "0": 1.19}, "formation_energy_with_fermi_level_in_mid_gap_eV": 0.38, "growth_for_these_energies": {"favours_the_defect": "most", "chemical_potentials_from_elements_at_0_K_eV": {"Dy": -1.72, "Ba": -1.87}, "in_equilibrium_with": ["elemental Mg", "solid Mg₃As₂ from the Materials Project", "solid DyAs from the Materials Project"]}}, "structure": {"cell": {"a": 4.47, "c": 7.724}, "sites": [["Ba", "1a", 0, 0, 0], ["Mg", "2d", "1/3", "2/3", 0.3772], ["As", "2d", "1/3", "2/3", 0.7265]], "relaxed_in": "r²SCAN+rVV10", "starting_structure": "a calculated one from the Materials Project"}, "ground_state": {"method": "r²SCAN+rVV10", "program": "our DFT code", "energy_above_hull_meV_per_atom": 0, "magnetic_order": "none"}, "notes_on_the_results": {"notes": ["Aligned by the mean electrostatic potential, HSE06's valence-band top lies 0.21 eV below r²SCAN+rVV10's, and its conduction-band bottom 0.11 eV above r²SCAN+rVV10's, whose gap is 1.35 eV with the supercell's settings. Unless it is said below, a deep level stays put while those edges move, so its depth changes by that edge's shift.", "The level (+1/0) is shallow: no deeper state of its electron was found by a search that began in PBEsol, and a hydrogen-like model with a calculated band mass of 0.38 free-electron masses binds it by roughly 0.026 eV.", "At a charge of +1, it has 6 As at 3.11 to 3.24 Å and 6 Mg at 3.85 to 3.90 Å, where Ba had 6 As at 3.34 Å and 6 Mg at 3.89 Å.", "The 4f electrons of Dy are held in the core, so any band edge, level or trapping that they would bring is left out. At a charge of −1 the extra electrons spread widely from each of the search's usual starting structures that settled in PBEsol, whose conduction band lies too low. So four distorted starting structures were relaxed again at a k-point where that band lies 0.12 eV higher. None gave a settled structure with those electrons localised in the gap. A DX centre isn't ruled out.", "With the Fermi level less than 0.45 eV above the valence-band top its energy is below zero, so it would form until it had pushed the Fermi level back."]}, "run_times": {"this_property": ["Our DFT code, r²SCAN single point, 2 runs (5 atoms): 5 s (75 k-points) and 10 s (375 k-points) on 4 vCPUs (AMD EPYC).", "Our DFT code, r²SCAN single point with band energies, 4 runs (5 atoms): from 6 s (75 k-points, bands at 12 k-points) to 11 s (75 k-points, bands at 68 k-points) on 4 vCPUs (AMD EPYC), summing to 33 s.", "Our DFT code, HSE06 single point with band energies (5 atoms, 144 k-points, bands at 1 k-point): 24 s on 16 vCPUs (AMD EPYC).", "Our DFT code, r²SCAN DFPT Γ-point phonons, permittivity and Born charges with their ground state (5 atoms, 144 k-points, 320-point k-mesh for the density and further k-points of its own for the field's response): 25 s on 16 vCPUs (AMD EPYC).", "pydefect, finite-size charge corrections, 9 runs: 2 to 3 s each on 4 vCPUs, summing to 22 s.", "Its runs, timed or not, include those on the perfect crystal, and any on an element, but not those behind its hull of competing phases."]}}